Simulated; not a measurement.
{"material": "amorphous Si₇₆Al₂₄ oxynitride with 72% N", "family": "silicate glasses and oxynitrides", "design": {"base": "Si", "second": "Al", "second_percent": 24, "third": null, "third_percent": 0, "fourth": null, "fourth_percent": 0, "nitrogen": 72}, "nominal_atomic_percent": {"Al": 10.07, "N": 41.78, "O": 16.25, "Si": 31.9}, "method": "One cell of this glass, which learned potentials quenched from the melt and DFT then relaxed. One cell's values scatter about the glass's. Springs kept the hot anions from pairing. So fast a quench leaves more disorder than a real glass has, and the composition may really crystallise or unmix. VASP then calculated the cells in r²SCAN+rVV10 at one k-point, without spin. A cell counts as relaxed if no force is over 0.15 eV/Å. A learned potential proposes how the ions follow a strain or a field, and directions in which it slides are pinned. That can leave one cell's modulus a fifth too high. The moduli are Voigt's averages, an upper bound. Neighbours are counted within 1.32 times the cation's usual distance to its three nearest anions, and their means are over the cations. The mean bond length averages each kind of bond's median. The formation energy is from the elements' crystals and molecules, whose runs had their own cutoff and k-meshes, with no correction. The electrons' responses are plain r²SCAN's. The spectrum is of independent electrons on a finer mesh, with the empty bands raised by HSE06's shift. Tauc's line is fitted where α is 30,000 to 200,000 per cm, and no gap is given where it ends well below the cells' lowest transitions. The index is at 633 nm, from ε∞ in a finite field, with that spectrum's dispersion.", "check_against_measurements": {"summary": "Against measurements on dense films and bulk glasses of oxides and oxynitrides, this method's mean error, and its root-mean-square error in a change, were: density 1% low and 5% (45 cases); Young's modulus 18% low and 21% (29 cases); index 1% high and 3% (34 cases); dielectric constant κ 3% low and 37% (76 cases); Tauc gap 13% low and 23% (31 cases, and 1 with no value). Over amorphous materials of all sorts, they were 1% high and 2% for 50 bond lengths, and 1% high and 13% for 53 coordination numbers. No formation energy or thermal conductivity was compared.", "properties": {"density": {"bar": "met", "least_change_taken_as_resolved": "12%"}, "Young's modulus": {"bar": "missed, with an error in a change of 21% (23% among films), against a bar of 11% and 64% for predicting no change", "least_change_taken_as_resolved": "26%"}, "refractive index": {"bar": "missed, with an error in a change of 4.1% among films, against a bar of 3.5% and 19% for predicting no change", "least_change_taken_as_resolved": "7%"}, "dielectric constant κ": {"bar": "missed, with an error in a change of 37% (45% among films), against a bar of 15% and 90% for predicting no change", "least_change_taken_as_resolved": "45%"}, "Tauc gap": {"bar": "missed, with an error in a change of 23%, against a bar of 9% and 39% for predicting no change", "least_change_taken_as_resolved": "26%"}, "mean bond length": {"bar": "missed, with an error in a change of 2.7% among films, against a bar of 2% and 22% for predicting no change", "least_change_taken_as_resolved": "4%"}, "mean coordination number": {"bar": "missed, with an error in a change of 13% (15% among films), against a bar of 10% and 69% for predicting no change", "least_change_taken_as_resolved": "17%"}}}, "atoms_in_the_cell": {"Al": 10, "N": 42, "O": 16, "Si": 32}, "density_g_per_cm3": 2.953, "youngs_modulus_gpa": 186.139, "mean_coordination": 4.071, "mean_bond_length_angstrom": 1.76, "formation_energy_ev_per_atom": -1.548, "bulk_modulus_gpa": 148.448, "shear_modulus_gpa": 72.09, "hse06_gap_between_levels_at_gamma_ev": 0.234, "failures": ["It gave no response to a field. Its gap in r²SCAN is under 0.25 eV, which is too narrow for a finite field."], "structure_from_the_learned_potential": {"cubic_cell_side_angstrom": 10.419, "positions_angstrom": {"Al": [[0.223, 0.642, 9.247], [1.447, 1.384, 1.731], [3.819, 3.573, 5.953], [9.802, 8.9, 7.454], [0.38, 6.133, 0.521], [9.796, 7.351, 3.179], [3.302, 3.666, 2.985], [7.598, 2.261, 0.991], [4.582, 6.424, 6.092], [2.85, 0.777, 4.227]], "N": [[5.573, 4.67, 5.742], [6.408, 2.139, 4.796], [5.398, 2.56, 7.538], [0.182, 3.268, 3.846], [2.195, 3.425, 9.967], [9.777, 5.449, 2.132], [9.003, 7.246, 7.505], [5.652, 0.089, 6.591], [1.086, 8.2, 6.635], [0.15, 3.03, 6.205], [4.367, 0.02, 0.508], [4.451, 4.366, 9.898], [9.578, 8.899, 4.247], [3.482, 1.391, 8.661], [8.362, 9.791, 6.608], [3.877, 1.748, 5.559], [7.997, 3.302, 2.634], [3.043, 8.174, 1.366], [6.911, 1.043, 2.227], [8.897, 1.129, 4.414], [6.921, 3.125, 9.948], [7.856, 2.732, 7.185], [1.103, 0.619, 4.97], [8.916, 6.795, 10.327], [6.76, 5.879, 8.975], [9.212, 4.878, 7.723], [0.212, 7.933, 1.415], [1.378, 10.158, 2.617], [5.606, 7.184, 4.729], [9.516, 9.48, 9.42], [1.397, 7.949, 3.839], [7.084, 0.549, 8.862], [7.915, 9.259, 0.924], [4.781, 7.644, 10.186], [2.099, 6.239, 10.118], [4.409, 10.053, 4.145], [2.565, 9.027, 9.134], [10.204, 2.366, 8.851], [0.358, 5.812, 5.417], [0.232, 2.743, 1.31], [6.779, 5.245, 1.212], [7.019, 9.566, 4.03]], "O": [[0.716, 10.338, 7.729], [10.244, 4.727, 10.072], [2.552, 4.042, 4.703], [8.089, 5.815, 5.28], [3.216, 10.011, 6.769], [2.983, 6.481, 5.534], [8.832, 1.215, 0.34], [3.059, 3.903, 7.446], [5.057, 3.746, 2.803], [8.09, 7.209, 2.596], [4.595, 6.966, 7.686], [5.67, 8.712, 2.251], [1.601, 0.689, 0.042], [2.767, 1.986, 2.824], [2.725, 4.81, 1.844], [6.629, 8.507, 8.314]], "Si": [[6.919, 9.893, 7.498], [4.559, 8.879, 0.991], [2.001, 9.302, 7.519], [0.872, 4.185, 5.112], [5.699, 7.269, 8.801], [3.013, 7.643, 10.093], [3.489, 3.166, 8.839], [9.84, 3.743, 2.425], [1.545, 7.133, 5.409], [1.667, 8.539, 2.186], [6.144, 4.654, 10.067], [7.052, 9.792, 2.291], [6.441, 3.145, 6.26], [6.502, 4.45, 2.716], [8.425, 9.907, 4.936], [8.254, 6.103, 1.417], [9.336, 8.417, 0.364], [4.19, 0.938, 7.156], [0.676, 9.625, 4.114], [5.318, 0.803, 5.06], [7.578, 1.861, 3.588], [9.312, 5.977, 6.408], [9.502, 3.205, 7.549], [6.806, 2.222, 8.508], [10.364, 1.87, 4.91], [0.502, 3.287, 10.095], [2.931, 4.819, 0.225], [8.143, 10.382, 10.035], [8.48, 6.14, 8.711], [6.581, 5.743, 4.634], [3.129, 0.172, 9.84], [5.503, 8.729, 4.031]]}}, "structure_relaxed_by_dft": {"cubic_cell_side_angstrom": 10.421, "positions_angstrom": {"Al": [[0.155, 0.648, 9.305], [1.422, 1.396, 1.738], [3.809, 3.597, 5.953], [9.827, 8.918, 7.467], [0.375, 6.139, 0.513], [9.804, 7.349, 3.165], [3.326, 3.649, 2.992], [7.715, 2.242, 0.986], [4.554, 6.436, 6.092], [2.858, 0.795, 4.24]], "N": [[5.551, 4.67, 5.757], [6.45, 2.123, 4.816], [5.443, 2.517, 7.534], [0.175, 3.287, 3.848], [2.206, 3.435, 10.004], [9.779, 5.462, 2.125], [9.03, 7.232, 7.503], [5.644, 0.079, 6.591], [1.073, 8.232, 6.629], [0.189, 3.036, 6.21], [4.314, 0.024, 0.556], [4.473, 4.341, 9.929], [9.574, 8.89, 4.24], [3.509, 1.402, 8.69], [8.358, 9.764, 6.613], [3.902, 1.774, 5.554], [8.015, 3.307, 2.635], [3.033, 8.201, 1.355], [6.994, 1.03, 2.207], [8.915, 1.123, 4.43], [6.976, 3.115, 9.97], [7.883, 2.791, 7.199], [1.115, 0.612, 4.973], [8.888, 6.773, 10.322], [6.735, 5.859, 8.965], [9.167, 4.878, 7.7], [0.212, 7.925, 1.379], [1.322, 10.171, 2.591], [5.585, 7.186, 4.729], [9.497, 9.428, 9.397], [1.394, 7.953, 3.822], [7.081, 0.539, 8.856], [7.904, 9.238, 0.912], [4.782, 7.661, 10.189], [2.116, 6.244, 10.143], [4.392, 10.057, 4.15], [2.55, 9.042, 9.13], [10.229, 2.388, 8.854], [0.341, 5.819, 5.412], [0.201, 2.758, 1.3], [6.775, 5.248, 1.219], [7.004, 9.587, 4.051]], "O": [[0.69, 10.364, 7.772], [10.28, 4.759, 10.014], [2.553, 4.048, 4.701], [8.06, 5.804, 5.271], [3.193, 10.067, 6.781], [2.953, 6.478, 5.541], [8.91, 1.163, 0.26], [3.098, 3.899, 7.477], [5.078, 3.687, 2.82], [8.092, 7.231, 2.595], [4.57, 6.976, 7.692], [5.674, 8.723, 2.256], [1.58, 0.708, 0.046], [2.735, 1.991, 2.835], [2.776, 4.828, 1.872], [6.641, 8.478, 8.313]], "Si": [[6.908, 9.874, 7.502], [4.567, 8.872, 1.0], [1.98, 9.345, 7.518], [0.884, 4.198, 5.102], [5.686, 7.253, 8.802], [3.007, 7.661, 10.075], [3.499, 3.173, 8.886], [9.828, 3.76, 2.43], [1.524, 7.152, 5.403], [1.64, 8.558, 2.169], [6.164, 4.633, 10.088], [7.079, 9.778, 2.299], [6.442, 3.157, 6.256], [6.505, 4.431, 2.717], [8.434, 9.9, 4.937], [8.24, 6.108, 1.428], [9.32, 8.391, 0.35], [4.19, 0.964, 7.164], [0.668, 9.629, 4.106], [5.329, 0.798, 5.048], [7.605, 1.856, 3.584], [9.286, 5.977, 6.362], [9.556, 3.201, 7.55], [6.84, 2.22, 8.53], [10.387, 1.872, 4.904], [0.511, 3.307, 10.101], [2.962, 4.829, 0.254], [8.132, 10.335, 10.018], [8.434, 6.142, 8.716], [6.54, 5.736, 4.627], [3.097, 0.185, 9.847], [5.491, 8.736, 4.033]]}}, "run_times": ["melt and quench on the learned potential PET-MAD-S 1.6 (with VASP's single points, to correct its pressure), 6 runs (98 to 100 atoms): 5,933 to 7,920 s each on 4 vCPUs (AMD EPYC).", "r²SCAN+rVV10 relaxation in VASP, 6 runs (98 to 100 atoms): 166 to 1,343 s each on 16 vCPUs (AMD EPYC).", "r²SCAN response to a field in VASP, with no result: 355 s on 16 vCPUs (AMD EPYC).", "r²SCAN+rVV10 elastic constants in VASP, 6 runs (98 to 100 atoms): 457 to 1,428 s each on 16 vCPUs (AMD EPYC, Intel Xeon).", "HSE06 levels in VASP, 4 runs (98 to 100 atoms): 102 to 1,617 s each on 16 vCPUs (AMD EPYC, Intel Xeon).", "r²SCAN optical spectrum in VASP, 4 runs (98 to 100 atoms): 340 to 830 s each on 16 vCPUs (AMD EPYC, Intel Xeon).", "r²SCAN response to a field in VASP, 3 runs (98 to 100 atoms): 431 to 857 s each on 16 vCPUs (AMD EPYC, Intel Xeon).", "r²SCAN+rVV10 force constants in VASP, 3 runs (98 to 100 atoms): 403 to 934 s each on 16 vCPUs (AMD EPYC)."]}